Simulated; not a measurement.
{"title": "The residual resistivity of Ti3Al (D019) with Ti on sites of Al, 6.2 for each 100 of all its sites, which is 25% of its Al sites", "composition, at.%": {"Ti": 81.2, "Al": 18.8}, "the perfect crystal": "Ti3Al (D019), P6_3/mmc (194)", "series": ["The residual resistivity of Ti3Al (D019) with Ti on sites of Al", "The residual resistivity of Ti3Al (D019) with defects, about 6 for each 100 of all the crystal's sites", "The residual resistivity of aluminides with the other element on sites of Al, about 6 for each 100 of all the crystal's sites"], "method": "The Kubo–Greenwood formula, summed by our own script on the levels and velocities of plane-wave PAW DFT in VASP 6.6.1, in r²SCAN, PBEsol and LDA, all on structures that PBEsol relaxed at 400 eV on 2×2×2 k-points. Each method has one self-consistent run on each cell, on 8 other inequivalent k-points, at 400 eV, with a Gaussian smearing of 0.1 eV and the PBE PAW datasets Al and Ti_pv. The runs have no spin, and no moments were tried. The perfect crystal was run without spin, though r²SCAN gives it moments in some of our other runs. A periodic cell conducts perfectly by itself, so each one's conductivity, as a mean over directions, was summed with an added scattering rate η of 0.1 to 0.5 eV (a Lorentzian's half width), and fitted to 1/(ρ + aη) + cη. The result is the cells' mean ρ, and the extrapolation is our own. The atoms are at rest, so it leaves out phonons, as well as grain boundaries, surfaces, spin–orbit coupling and localisation beyond the cell.", "structures found by": "Three supercells of different shapes each had 144 Ti and 48 Al sites. In each, 12 random Al atoms were replaced by Ti. Each cell was shaken and relaxed on the learned potential PET-MAD, and PBEsol then relaxed its atoms and its cell. The disorder is frozen in, and wasn't annealed. We didn't calculate whether the crystal would hold so much, or would hold it in this form, so a real film may instead have other defects, clusters or a second phase.", "our tests": "We compared about 680 of our results with about 3 defects for each 100 sites, in PBEsol, with the dilute limit by another method and program, which they needn't match exactly. In hosts with ample carriers, about 530 defects with no spin gave a median of 0.99 times that limit, with four fifths between 0.78 and 1.22 times, and all between 0.3 and 2.5. Another 70 weak scatterers, whose limit is under 5 µΩ·cm, gave 0.8 to 2.3 times, and 34 that were run with spin 0.2 to 1.9. In semimetals and other hosts with few carriers, 46 gave 0.1 to 3.3 times. That leaves out the cases that we call unresolved and ten whose guests lay in another place, and no larger amount was compared. The functionals share these errors, so their spread is no bound on them.", "lab check": "This method narrowly passed its lab check on crystals. r²SCAN (or PBEsol, for three with moments) was off by a factor of 1.32 on average, where our limit for passing is 1.35, against the measured residual resistivities of 21 crystals with 2 to 26% of vacancies or solutes. It gave 0.6 to 1.3 times the measured value, but 3.5 times for one nitride whose perfect crystal is unstable. It put in the right order all ten pairs that differ only in amount, and whose measured values differ by over 20%. None had interstitials or exchanged atoms, and none was of NiAl, TiN, Ru, Mo, Rh or Ir.", "doubts": ["These cells have no spin, though r²SCAN gives their host or guest moments in some of our other runs. So r²SCAN's value may not be for its own lowest state.", "Some of these results are doubtful; see the notes after them."], "the methods' range, as % of their mean": 3, "the first cell": {"vectors, Å": [[5.721, 9.91, 9.226], [5.719, -9.904, 9.222], [11.429, 0.0, -9.217]], "atoms, Å": [["Al", 14.29, -1.66, -1.14], ["Al", 5.71, -3.31, 5.75], ["Al", 17.15, -6.6, 3.46], ["Al", 2.86, 1.64, 1.15], ["Al", 8.56, -1.66, 3.46], ["Al", 11.44, -3.3, 1.15], ["Al", 8.57, -1.66, 8.08], ["Al", 8.57, -1.65, 12.68], ["Al", 11.44, -6.61, 8.08], ["Al", 8.58, 1.66, -3.45], ["Al", 5.71, 3.28, 3.45], ["Al", 8.57, 1.63, 1.16], ["Al", 8.55, 1.63, 5.77], ["Al", 17.18, 3.32, 3.48], ["Al", 8.57, 1.65, 10.38], ["Al", 20.0, -1.63, 8.07], ["Al", 5.7, 6.61, 5.79], ["Al", 14.29, -1.67, 3.47], ["Al", 14.3, -1.65, 8.06], ["Al", 17.15, -3.3, 5.78], ["Al", 11.43, 3.3, -1.16], ["Al", 14.29, 1.65, -3.46], ["Al", 14.3, 1.66, 10.39], ["Al", 5.71, -6.61, 8.08], ["Al", 8.57, -8.25, 5.76], ["Al", 11.43, 6.62, 1.14], ["Al", 8.57, 8.27, 8.08], ["Al", 2.86, -1.64, 3.46], ["Al", 5.72, -3.29, 1.16], ["Al", 17.17, 3.31, 8.08], ["Al", 20.01, 1.66, 5.77], ["Al", 11.43, -6.6, 3.47], ["Al", 14.29, -8.25, 1.16], ["Al", 17.16, 6.63, 1.16], ["Al", 8.59, -1.63, -1.14], ["Al", 11.46, -3.29, -3.45], ["Ti", 5.71, -1.7, 8.08], ["Ti", 12.9, -0.83, -3.45], ["Ti", 4.26, -0.85, 5.76], ["Ti", 15.73, -4.12, -1.15], ["Ti", 7.12, -4.12, 8.07], ["Ti", 14.29, -3.26, -3.46], ["Ti", 2.86, 3.26, 3.46], ["Ti", 15.73, -5.8, 1.16], ["Ti", 7.13, -5.8, 10.38], ["Ti", 12.89, 0.85, -5.76], ["Ti", 4.25, 0.83, 3.46], ["Ti", 17.15, -8.24, 1.15], ["Ti", 11.43, -1.68, 3.47], ["Ti", 7.17, -0.85, 1.15], ["Ti", 9.97, -0.85, 1.16], ["Ti", 10.02, -4.11, 3.46], ["Ti", 12.85, -4.12, 3.47], ["Ti", 8.58, -3.27, 1.16], ["Ti", 11.43, -1.69, 8.08], ["Ti", 7.16, -0.86, 5.77], ["Ti", 9.96, -0.85, 5.78], ["Ti", 10.03, -4.13, 8.08], ["Ti", 12.86, -4.13, 8.08], ["Ti", 8.57, -3.29, 5.77], ["Ti", 11.43, -3.32, 5.75], ["Ti", 11.41, -1.66, 12.7], ["Ti", 7.16, -0.84, 10.38], ["Ti", 9.99, -0.84, 10.38], ["Ti", 10.02, -4.12, 12.69], ["Ti", 7.13, 5.75, 3.49], ["Ti", 8.58, -3.29, 10.38], ["Ti", 11.48, -3.3, 10.44], ["Ti", 8.59, 3.27, -1.14], ["Ti", 10.02, -5.8, 5.77], ["Ti", 12.85, -5.8, 5.77], ["Ti", 7.17, 0.85, -1.15], ["Ti", 9.97, 0.84, -1.15], ["Ti", 11.43, -8.23, 5.77], ["Ti", 8.57, 3.24, 3.47], ["Ti", 10.03, -5.8, 10.38], ["Ti", 7.13, 4.1, 1.16], ["Ti", 7.16, 0.82, 3.46], ["Ti", 9.97, 0.83, 3.46], ["Ti", 5.71, 1.66, 1.16], ["Ti", 8.57, 3.27, 8.07], ["Ti", 4.3, 4.12, 5.77], ["Ti", 7.1, 4.09, 5.78], ["Ti", 7.15, 0.83, 8.08], ["Ti", 9.98, 0.85, 8.07], ["Ti", 5.7, 1.66, 5.77], ["Ti", 5.66, 3.28, 8.1], ["Ti", 8.58, 3.28, 12.68], ["Ti", 15.74, 4.16, 1.17], ["Ti", 7.13, 4.13, 10.37], ["Ti", 18.6, 0.84, 3.47], ["Ti", 9.98, 0.84, 12.68], ["Ti", 17.16, 1.67, 1.19], ["Ti", 5.72, 8.24, 8.07], ["Ti", 18.6, -0.83, 5.77], ["Ti", 9.97, -0.83, 14.99], ["Ti", 15.73, 5.81, -1.15], ["Ti", 7.12, 5.8, 8.07], ["Ti", 20.0, -3.26, 5.77], ["Ti", 17.15, -1.68, 3.47], ["Ti", 12.89, -0.84, 1.16], ["Ti", 15.69, -0.83, 1.17], ["Ti", 15.74, -4.12, 3.47], ["Ti", 18.56, -4.12, 3.46], ["Ti", 14.3, -3.29, 1.16], ["Ti", 17.14, -3.33, 1.16], ["Ti", 17.15, -1.67, 8.07], ["Ti", 12.88, -0.85, 5.78], ["Ti", 15.7, -0.83, 5.77], ["Ti", 15.76, -4.12, 8.07], ["Ti", 12.83, 5.81, -1.16], ["Ti", 14.3, -3.29, 5.78], ["Ti", 14.27, 3.31, -1.16], ["Ti", 15.75, -5.8, 5.77], ["Ti", 12.83, 4.12, -3.46], ["Ti", 12.88, 0.83, -1.14], ["Ti", 15.7, 0.81, -1.15], ["Ti", 11.44, 1.69, -3.45], ["Ti", 14.35, 3.31, 3.46], ["Ti", 10.04, 4.1, 1.17], ["Ti", 12.85, 4.15, 1.15], ["Ti", 12.88, 0.79, 3.47], ["Ti", 15.7, 0.84, 3.47], ["Ti", 11.41, 1.66, 1.15], ["Ti", 11.52, 3.28, 3.47], ["Ti", 14.3, 1.7, 1.13], ["Ti", 14.34, 3.31, 8.09], ["Ti", 9.98, 4.1, 5.76], ["Ti", 12.92, 4.18, 5.76], ["Ti", 12.88, 0.83, 8.08], ["Ti", 15.7, 0.84, 8.06], ["Ti", 11.39, 1.63, 5.76], ["Ti", 11.48, 3.33, 8.0], ["Ti", 14.22, 1.71, 5.8], ["Ti", 8.57, -6.62, 3.46], ["Ti", 10.03, 4.13, 10.36], ["Ti", 12.86, 4.14, 10.37], ["Ti", 12.88, 0.84, 12.68], ["Ti", 15.7, 0.85, 12.68], ["Ti", 11.43, 1.7, 10.37], ["Ti", 11.43, 3.32, 12.7], ["Ti", 8.57, -6.64, 8.07], ["Ti", 4.3, -5.79, 5.76], ["Ti", 7.12, -5.8, 5.77], ["Ti", 7.18, -9.06, 8.07], ["Ti", 4.26, 0.85, -1.15], ["Ti", 11.43, 1.68, 14.99], ["Ti", 11.42, 8.27, 3.45], ["Ti", 12.88, -0.82, 10.37], ["Ti", 15.69, -0.82, 10.38], ["Ti", 10.01, 5.76, 3.44], ["Ti", 12.89, 5.8, 3.44], ["Ti", 14.31, -3.3, 10.37], ["Ti", 14.27, -1.69, 12.67], ["Ti", 5.71, -1.66, -1.17], ["Ti", 12.88, -0.83, 14.98], ["Ti", 9.98, 9.09, 5.77], ["Ti", 10.02, 5.81, 8.06], ["Ti", 12.87, 5.83, 8.07], ["Ti", 8.57, 6.61, 5.77], ["Ti", 11.44, 6.58, 5.72], ["Ti", 5.71, -1.67, 3.46], ["Ti", 1.46, -0.83, 1.15], ["Ti", 4.26, -0.84, 1.15], ["Ti", 4.3, -4.11, 3.45], ["Ti", 7.13, -4.11, 3.45], ["Ti", 8.58, 6.65, 10.37], ["Ti", 14.29, -6.64, -1.15], ["Ti", 15.78, 4.13, 5.77], ["Ti", 18.58, 4.13, 5.77], ["Ti", 18.61, 0.85, 8.08], ["Ti", 21.41, 0.85, 8.08], ["Ti", 17.15, 1.69, 5.77], ["Ti", 14.29, -6.62, 3.47], ["Ti", 10.04, -5.78, 1.16], ["Ti", 12.84, -5.8, 1.16], ["Ti", 12.89, -9.04, 3.47], ["Ti", 9.99, 0.85, -5.76], ["Ti", 17.15, 1.69, 10.38], ["Ti", 11.44, -1.65, -5.76], ["Ti", 18.6, -0.82, 10.38], ["Ti", 15.7, 9.08, 1.16], ["Ti", 15.77, 5.82, 3.47], ["Ti", 18.56, 5.81, 3.46], ["Ti", 14.3, 6.66, 1.16], ["Ti", 14.29, 8.28, 3.49], ["Ti", 11.44, -1.68, -1.14], ["Ti", 7.16, -0.81, -3.45], ["Ti", 10.0, -0.82, -3.45], ["Ti", 10.05, -4.1, -1.14], ["Ti", 12.84, -4.11, -1.14], ["Ti", 14.32, 6.65, 5.78]]}, "notes_on_the_results": {"doubts": ["The perfect crystal should give zero, but gives 59 µΩ·cm in r²SCAN, 73 µΩ·cm in PBEsol and 75 µΩ·cm in LDA, as the fit can take low transitions between a crystal's own bands for scattering. So the method may not resolve this value, which could be much too high.", "The perfect crystal has few or slow carriers, which so few k-points sample poorly, so with few or weak defects the value may be off severalfold."]}, "run_times": ["relaxations with the learned potential PET-MAD, and not DFT, 4 runs (192 atoms): 19 to 31 s each on 4 vCPUs (AMD EPYC).", "PBEsol relaxation, in VASP, 7 runs (192 atoms): 507 to 2,742 s each on 32 vCPUs (AMD EPYC, Intel Xeon).", "r²SCAN single point with optical matrix elements, in VASP, 6 runs (192 atoms): 2,244 to 5,463 s each on 32 vCPUs (AMD EPYC).", "PBEsol single point with optical matrix elements, in VASP, 6 runs (192 atoms): 1,507 to 4,422 s each on 32 vCPUs (AMD EPYC, Intel Xeon).", "LDA single point with optical matrix elements, in VASP, 6 runs (192 atoms): 1,901 to 4,252 s each on 32 vCPUs (AMD EPYC, Intel Xeon)."]}